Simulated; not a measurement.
{"formula": "ScPdP", "space_group": "P2_1/m", "property": "relaxed structure and formation energy", "method": {"name": "r²SCAN", "program": "dft", "known_error": "On compounds other than oxides and halides in our tests, it missed measured formation enthalpies by 0.06 eV per atom and volumes by 1.6% on average. Its competing phases and elements may have used any of our builds. Put on one zero, their energies agreed within 0.13 meV per atom in nine of ten, but about one magnetic run in fifty ended in another state."}, "notes": ["A learned potential took the relaxation's first steps, and DFT finished it. No distortion of lower symmetry was looked for, except any that an order of spins or orbitals brings, so the crystal may be unstable against one.", "The hull is built from a list of measured and predicted phases of these elements, in the same method. Most of those were relaxed by a learned potential and then loosely by DFT, which in a few left the potential's cell as it was.", "In our tests the cohesive energies of 22 transition metals missed by 0.4 eV per atom on average, and a compound carries its elements' errors in proportion.", "The states at the Fermi level are averaged over about 0.1 eV.", "A label such as Sc1 counts that element's sites, in the structure's order.", "The formation energy is relative to hcp Sc (ferromagnetic in r²SCAN, unlike the real metal; the moments lower that metal by about 40 meV per Sc atom), fcc Pd (ferromagnetic in r²SCAN, unlike the real metal; the moments lower that metal by about 10 meV per Pd atom) and black P (measured enthalpies usually start from red P or else from white P, which lies higher)."], "values": {"formation_energy_eV_per_atom": -1.328, "energy_above_hull_meV_per_atom": 8, "cohesive_energy_eV_per_atom": 5.17, "band_gap_eV": 0.0, "states_at_fermi_level_per_eV_per_atom": 0.14, "unenhanced_sommerfeld_coefficient_mJ_per_K2_per_mol_of_atoms": 0.34, "density_g_per_cm3": 6.4, "volume_Å3_per_atom": 15.77, "magnetic_order": "none", "dimensions_of_bonding": 3, "is_polar": false, "nearest_neighbours_Å": {"Pd–P": 2.43, "Sc–P": 2.66}, "neighbours": {"Sc1": "5 P (3 at 2.69 and 2 at 2.76 Å), 5 Pd (2 at 2.91, 2 at 2.97 and 1 at 3.16 Å) and 5 Sc at 3.36 to 3.47 Å", "Sc2": "5 P (1 at 2.66, 2 at 2.70 and 2 at 2.77 Å), 6 Pd at 2.92 to 3.27 Å and 4 Sc (2 at 3.39, 1 at 3.44 and 1 at 3.47 Å)", "Sc3": "5 P (1 at 2.74, 2 at 2.76 and 2 at 2.78 Å), 7 Pd (3 at 2.94, 2 at 2.95 and 2 at 3.08 Å) and 3 Sc (1 at 3.43, 1 at 3.44 and 1 at 3.45 Å)", "Pd1": "4 P (1 at 2.45, 1 at 2.47 and 2 at 2.52 Å), 1 Pd at 2.84 Å and 7 Sc at 2.91 to 3.27 Å [PdP₄ tetrahedron, angles 98 to 115°]", "Pd2": "4 P (1 at 2.43, 2 at 2.57 and 1 at 2.59 Å), 3 Pd (2 at 2.83 and 1 at 2.84 Å) and 5 Sc (2 at 2.92, 2 at 2.95 and 1 at 2.97 Å) [PdP₄ tetrahedron, angles 96 to 119°]", "Pd3": "4 P (1 at 2.45, 2 at 2.50 and 1 at 2.67 Å), 2 Pd at 2.87 Å and 6 Sc (3 at 2.94, 2 at 2.97 and 1 at 3.16 Å) [PdP₄ tetrahedron, angles 98 to 117°]", "P1": "4 Pd (1 at 2.47, 2 at 2.50 and 1 at 2.67 Å) and 5 Sc (3 at 2.69 and 2 at 2.78 Å)", "P2": "5 Pd (2 at 2.52, 2 at 2.57 and 1 at 2.59 Å) and 4 Sc (1 at 2.66, 2 at 2.70 and 1 at 2.74 Å)", "P3": "3 Pd (1 at 2.43 and 2 at 2.45 Å) and 6 Sc (4 at 2.76 and 2 at 2.77 Å) [PPd₃Sc₆ tricapped trigonal prism]"}, "lowest_mixture_of_other_formulas": [{"formula": "ScP", "space_group": "Fm-3m", "share_of_atoms": 0.533, "formation_energy_eV_per_atom": -1.693, "structure_is_from": "the Materials Project"}, {"formula": "ScPd5P", "space_group": "P4/mmm", "share_of_atoms": 0.467, "formation_energy_eV_per_atom": -0.804, "structure_is_from": "Alexandria"}], "energy_above_that_mixture_meV_per_atom": -50}, "structure": {"cell": {"a": 6.573, "b": 3.827, "c": 11.286, "beta": 90.33}, "sites": [["Sc", "2e", 0.0364, 0.25, 0.1207], ["Sc", "2e", 0.1615, 0.25, 0.4201], ["Sc", "2e", 0.5393, 0.25, 0.21], ["Pd", "2e", 0.1208, 0.25, 0.7084], ["Pd", "2e", 0.5036, 0.25, 0.5926], ["Pd", "2e", 0.6448, 0.25, 0.9574], ["P", "2e", 0.2444, 0.25, 0.9157], ["P", "2e", 0.7568, 0.25, 0.4175], ["P", "2e", 0.756, 0.25, 0.7505]], "relaxed_in": "r²SCAN", "before_relaxation": {"source": "a calculated one from the Alexandria database", "space_group": "P2_1/m", "cell": {"a": 6.592, "b": 3.841, "c": 11.322, "beta": 90.34}, "sites": [["Sc", "2e", 0.0363, 0.25, 0.1204], ["Sc", "2e", 0.16, 0.25, 0.4198], ["Sc", "2e", 0.5386, 0.25, 0.2102], ["Pd", "2e", 0.1218, 0.25, 0.7072], ["Pd", "2e", 0.5042, 0.25, 0.5926], ["Pd", "2e", 0.6458, 0.25, 0.958], ["P", "2e", 0.245, 0.25, 0.9151], ["P", "2e", 0.7557, 0.25, 0.4183], ["P", "2e", 0.757, 0.25, 0.7508]]}}, "notes_on_the_results": {"notes": ["Through its 5 P, Sc1 shares edges with 7 Sc and 5 Pd, and corners with 8 Sc (Sc–P–Sc 135 to 140°) and 8 Pd. Through its 5 P, Sc2 shares edges with 6 Sc and 6 Pd, and corners with 7 Sc (Sc–P–Sc 122 to 138°) and 9 Pd. Through its 5 P, Sc3 shares edges with 5 Sc and 7 Pd, and corners with 11 Sc (Sc–P–Sc 122 to 140°) and 5 Pd. Through its 4 P, Pd1 shares edges with 7 Sc and 1 Pd, and corners with 5 Sc and 11 Pd (Pd–P–Pd 99 to 139°). Through its 4 P, Pd2 shares edges with 5 Sc and 3 Pd, and corners with 8 Sc and 8 Pd (Pd–P–Pd 96 to 139°). Through its 4 P, Pd3 shares edges with 6 Sc and 2 Pd, and corners with 9 Sc and 7 Pd (Pd–P–Pd 100 to 130°).", "The crystal lies 8 meV per atom above another structure of this formula, one built by analogy with a form of ScPtP, in space group Pnma. That structure has a formation energy of −1.335 eV per atom and 15.8 Å³ per atom, and is listed with 12 atoms in its primitive cell. On its own mesh of k-points, that structure's gap is zero in r²SCAN.", "No lower state came from starting with parallel spins.", "It has no gap, as the valence and conduction bands overlap, by at least 0.33 eV."]}, "run_times": {"relaxation_and_ground_state": ["The learned potential PET-MAD, first guess at the structure, which DFT may not use (18 atoms): 12 s on 4 vCPUs (Intel Xeon).", "r²SCAN single point (18 atoms, 30 k-points, spin-polarised): 36 s on 4 vCPUs (Intel Xeon).", "r²SCAN single point, 4 runs (18 atoms): from 10 s (112 k-points, light settings) to 46 s (112 k-points, spin-polarised, light settings) on 16 vCPUs (Intel Xeon), summing to 97 s.", "r²SCAN relaxation (18 atoms, 144 k-points, 5 steps): 24 s on 16 vCPUs (Intel Xeon).", "r²SCAN single point with band energies, 3 runs (18 atoms, 150 k-points): from 14 s (bands at 20 k-points) to 26 s (bands at 211 k-points) on 16 vCPUs (Intel Xeon), summing to 55 s.", "Together these used 50 vCPU-minutes."]}}